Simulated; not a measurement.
{"material": "amorphous Zr₈₅La₁₅ oxynitride with 30% N", "nominal_atomic_percent": {"La": 5.61, "N": 18.78, "O": 43.82, "Zr": 31.79}, "how_its_cells_were_made": "The learned potential PET-MAD-S 1.6 cooled 6 melts of about 100 atoms (starting temperature 3800 to 4100 K) at 83 to 270 K/ps, with its pressure corrected to DFT's, to 45% of their starting temperature, and then to 300 K in a few ps. VASP, in r²SCAN+rVV10 without spin, then relaxed each glass's atoms and volume at 0 K. Springs kept the hot anions from pairing. So fast a quench leaves more disorder than a real glass has, and the composition may really crystallise or unmix.", "cells": 6, "density": {"method": "The volume that VASP's r²SCAN+rVV10 gave after the learned potential's quench.", "known_error": "It was 4% from the measured density (root mean square) in 45 oxide glasses and dense films.", "g_per_cm3": 5.61}, "thermal_conductivity": {"method": "Calculated by the harmonic theory of Allen and Feldman, in r²SCAN+rVV10 without spin, by our plane-wave PAW DFT code. That relaxed each cell's atoms again at its volume, to 0.003 eV/Å, and found its force constants by perturbation theory, at 500 eV and Γ. They were interpolated to 4×4×4 wavevectors, with the long-ranged forces of the Born charges. A mode's diffusivity sums its couplings to the others by the heat flux, and we gave that sum's delta function a Gaussian's standard deviation of 1 to 1.1 meV, which is four spacings of the lower half of the modes. The modes have Bose–Einstein statistics, and the structure is frozen at every temperature. Anharmonicity, the long free paths of sound waves, any electrons' heat and a film's interfaces are left out.", "known_error": "It usually reads low, and it failed its check on films. For about 55 bulk oxide glasses at room temperature, it gave a median 0.8 of the measured value, and 0.65 to 1.1 for eight in ten. About a quarter of those were measured as diffusivities, which we multiplied by our own heat capacities. For 19 oxide and nitride films the median was 0.8 too, but that range was 0.5 to 1.6, and it predicted the changes between one laboratory's films no better than assuming none. In–Zn and In–Ga–Zn oxides read 0.45 to 0.75, and no oxide of Hf or Zr could be checked. Other temperatures are nearly unchecked, and the cold values can be much lower still, as Si₃N₄'s was at 100 K.", "numerical_tests": "In tests on three to fourteen oxide cells each, other k-points, a higher cutoff or HSE06 moved the value at 300 K by under 2%. Twice the atoms moved Al₂O₃'s by 2%, and SiO₂'s by −1 ± 8%. VASP's force constants, with our own sum, agreed within 3% in two cells.", "cautions": ["Some of these results are doubtful; see the notes after them."], "at_300_k_w_per_m_k": 0.912, "its_standard_error_over_the_cells": 0.008, "by_cell_at_300_k_w_per_m_k": {"1": 0.941, "2": 0.896, "3": 0.913, "4": 0.887, "5": 0.914, "6": 0.921}, "thermal_diffusivity_at_300_k_mm2_per_s": 0.392, "by_temperature_w_per_m_k": {"100 K": 0.46, "150 K": 0.64, "200 K": 0.766, "250 K": 0.852, "300 K": 0.912, "400 K": 0.984, "500 K": 1.02, "600 K": 1.05}, "notes_on_the_results": {"cautions": ["In cell 1, some interpolated modes away from Γ are imaginary, and are left out."]}}, "minimum_thermal_conductivity": {"method": "Cahill and Pohl's formula, for comparison, with the speeds of sound from Voigt's averages of VASP's r²SCAN+rVV10 elastic constants. For those a learned potential proposed how the ions follow a strain.", "known_error": "For about 75 oxides and nitrides, the value at 300 K was a median 1.0 times the measured one, and 0.7 to 1.6 for eight in ten. Such cells' Young's moduli average about a fifth under the measured ones, so the speeds are probably a tenth low.", "longitudinal_and_transverse_speeds_km_per_s": [5.66, 2.94], "at_300_k_w_per_m_k": 0.98, "at_high_temperature_w_per_m_k": 1.1}, "thermodynamics": {"method": "Our harmonic sums over the same r²SCAN+rVV10 modes of our DFT code, at constant volume.", "known_error": "They weren't checked against measurements. They leave out anharmonicity, expansion, the glass transition and the configurational entropy.", "heat_capacity_j_per_g_k": {"100 K": 0.17, "150 K": 0.26, "200 K": 0.329, "250 K": 0.379, "300 K": 0.414, "400 K": 0.459, "500 K": 0.484, "600 K": 0.499}, "vibrational_entropy_at_300_k_j_per_k_and_mole_of_atoms": 20.1, "zero_point_energy_mev_per_atom": 65.3}, "vibrations": {"method": "Our sums over the same harmonic r²SCAN+rVV10 modes and Allen–Feldman diffusivities of our DFT code, with the cells pooled. A participation ratio is 1 where all atoms share a mode's energy equally.", "known_error": "They weren't checked against measurements. In four cells of various glasses, VASP's wavenumbers agreed within about 5 cm⁻¹ (root mean square). So small a cell describes the lowest band poorly, and overstates a localised mode's participation ratio.", "columns": ["per cent of the modes", "their mean diffusivity in mm²/s", "per cent of the conductivity at 300 K", "their mean participation ratio at Γ", "per cent of the infrared intensity at Γ, by the Born charges of every cell"], "by_wavenumber_per_cm": {"0 to 50": [1.4, 1.075, 5.1, 0.16, 0.1], "50 to 100": [6.7, 0.597, 13.1, 0.25, 0.9], "100 to 150": [9.8, 0.493, 15.5, 0.3, 1.9], "150 to 200": [9.6, 0.448, 13.5, 0.36, 4.3], "200 to 250": [8.9, 0.388, 10.3, 0.39, 6.7], "250 to 300": [8.9, 0.351, 8.9, 0.42, 11.4], "300 to 350": [8.1, 0.315, 6.9, 0.4, 14.1], "350 to 400": [7.5, 0.319, 6.1, 0.36, 15.3], "400 to 450": [7.7, 0.321, 5.8, 0.34, 14.4], "450 to 500": [7.5, 0.306, 5.0, 0.33, 12.4], "500 to 550": [6.6, 0.276, 3.6, 0.31, 6.9], "550 to 600": [4.7, 0.264, 2.3, 0.29, 4.8], "600 to 650": [3.2, 0.208, 1.1, 0.25, 2.3], "650 to 700": [3.4, 0.286, 1.4, 0.25, 1.4], "700 to 750": [3.0, 0.233, 0.9, 0.18, 1.3], "750 to 800": [2.2, 0.124, 0.3, 0.1, 0.9], "800 to 850": [0.7, 0.083, 0.1, 0.05, 0.7], "850 to 900": [0.1, 0.019, 0.0, 0.02, 0.0]}}, "dielectric_response": {"method": "Perturbation theory in r²SCAN+rVV10 by our DFT code, on a shifted 2×2×2 mesh, with the ions' part from the harmonic modes at Γ. One soft mode can dominate that part in a cell, so these are medians over every cell.", "known_error": "These weren't themselves checked against measurements. In 356 oxide cells both constants were a median 2% above those of a method in VASP, whose static constant erred by about 25% against measured oxides. That one was 1.6 to 1.8 times too high for five of nine films with much La or Zr, and only 0.4 to 0.6 of the four highest measured constants, those of Nb₂O₅, SrTa₂O₆, LaLuO₃ and a bismuth borate.", "electronic_dielectric_constant": 5.54, "static_dielectric_constant": 27.3, "mean_born_charges_e": {"La": 4.38, "N": -3.35, "O": -2.73, "Zr": 4.97}}, "notes_on_the_results": {"remarks": ["1 of the 6 melts showed Bragg peaks at first, and ended amorphous only when cooled again, faster."]}, "run_times": ["r²SCAN+rVV10 relaxation, perturbation theory with a field and Allen–Feldman sums in our DFT code, 6 runs (99 to 104 atoms): 594 to 737 s each on 16 vCPUs (AMD EPYC)."]}